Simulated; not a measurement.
{"formula": "Y3Zn2", "space_group": "P4/mmm", "property": "Bader charges", "method": {"name": "r²SCAN, with Bader's analysis of an all-electron density by linearised augmented plane waves (LAPW), on the structure that was relaxed by PAW", "program": "The DFT code, after a first analysis in the DFT code", "known_error": "LAPW is used since a first analysis by PAW showed a very flat density between the atoms. There a small change of the density can create, remove or multiply the electrons outside the atoms, and the DFT code warns that even a small error or strain can change an atom's charge by over 1 e. We give no figure for LAPW's own error, and these values are for one functional, one volume and one k-mesh, and for its default basis. A larger basis can still change or remove a faint maximum."}, "notes": ["Sites are numbered by element in the order of the structure's list, and are given only where an element's atoms differ by 0.05 e or more.", "A Bader charge is not an oxidation state: in a salt it's usually smaller, and in an alloy it also counts how the atoms share the space.", "Our own script averages the atoms' charges, and gives any maximum of the density on a bond between two like atoms of a non-metal or metalloid to those atoms.", "Electrons between the atoms, as in an electride, count as an atom's unless the density has a maximum there."], "values": {"mean_charges_e": {"Y": 1.09, "Zn": -1.56}, "charges_of_unlike_sites_e": {"Y1": 1.51, "Y2": 0.3, "Y3": 1.48, "Y4": 0.87, "Zn1": -1.52, "Zn2": -1.61}, "mean_basin_volumes_Å3": {"Y": 22.1, "Zn": 28.5}, "electrons_outside_the_atoms_per_formula_unit": 0.13}, "structure": {"cell": {"a": 3.561, "c": 19.643}, "sites": [["Y", "1a", 0, 0, 0], ["Y", "1d", 0.5, 0.5, 0.5], ["Y", "2g", 0, 0, 0.1813], ["Y", "2g", 0, 0, 0.3621], ["Zn", "2h", 0.5, 0.5, 0.0921], ["Zn", "2h", 0.5, 0.5, 0.2719]], "relaxed_in": "r²SCAN", "starting_structure": "a calculated one from the Alexandria database"}, "ground_state": {"method": "r²SCAN", "program": "dft", "energy_above_hull_meV_per_atom": 24, "magnetic_order": "none"}, "notes_on_the_results": {"notes": ["The density has maxima away from the nuclei, whose 0.13 electrons per formula unit belong to no atom.", "Those maxima are faint: on the way to a nearby nucleus the density falls by at most 0.18%. The charges of a formula unit's atoms add up to the electrons outside the atoms, and so depend on them too.", "Without the faint maxima, the charge of one of Y's sites would be about 0.13 e lower, by a rough estimate that shares each maximum equally among its nearest atoms.", "No other run in this record confirms LAPW's figures."]}, "run_times": {"this_property": ["r²SCAN single point with Bader charges (10 atoms, 392 k-points): 42 s on 4 vCPUs (AMD EPYC).", "r²SCAN all-electron LAPW single point with Bader charges (10 atoms, 392 k-points): 5.2 min on 4 vCPUs (Intel Xeon).", "Together these used 23 vCPU-minutes."]}}